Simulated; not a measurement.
{"material": "amorphous Sb₃₁Ge₅Te₄₁S₂₃", "family": "selector and phase-change alloys", "design": {"base": "Te", "second": "Sb", "second_percent": 31, "third": "S", "third_percent": 23, "fourth": "Ge", "fourth_percent": 5}, "nominal_atomic_percent": {"Ge": 5.0, "S": 23.0, "Sb": 31.0, "Te": 41.0}, "method": "One cell of this glass, which learned potentials quenched from the melt and DFT then relaxed. One cell's values scatter about the glass's. The melts were cooled under a load, which was chosen to bring six trial glasses near their measured densities. So fast a quench leaves more disorder than a real glass has, and the composition may really crystallise or unmix. VASP then calculated the cells in r²SCAN+rVV10 at one k-point, without spin. A cell counts as relaxed if no force is over 0.15 eV/Å. A learned potential proposes how the ions follow a strain or a field, and directions in which it slides are pinned. That can leave one cell's modulus a fifth too high. The moduli are Voigt's averages, an upper bound. Neighbours are counted within 0.4 Å of the sum of their covalent radii but not across four-membered rings, and their means are over the atoms. The mean bond length averages each kind of bond's median. The formation energy is from the elements' crystals and molecules, whose runs had their own cutoff and k-meshes, with no correction. The electrons' responses are plain r²SCAN's. The spectrum is of independent electrons on a finer mesh, with the empty bands raised by HSE06's shift. Tauc's line is fitted where α is 100,000 to 400,000 per cm. The index is at 1550 nm, from that spectrum alone. The index leaves out the defects' absorption, below the Tauc gap or under 0.25 eV in r²SCAN. A nearly gapless cell's index can be a fifth from the others'.", "check_against_measurements": {"summary": "Against measurements on chalcogenide films and glasses, this method's mean error, and its root-mean-square error in a change, were: density 3% low and 4% (32 cases, and 1 with no value); Young's modulus 14% low and 20% (32 cases); index 7% high and 11% (18 cases); dielectric constant κ 4% high and 24% (8 cases, and 2 with no value); Tauc gap 22% low and 29% (27 cases). Over amorphous materials of all sorts, they were 1% high and 2% for 50 bond lengths, and 1% high and 13% for 53 coordination numbers. Between like materials the Tauc gap did no better than predicting no change. There were too few cases to judge dielectric constant κ. No formation energy or thermal conductivity was compared.", "properties": {"density": {"bar": "met", "least_change_taken_as_resolved": "10%"}, "Young's modulus": {"bar": "missed, with an error in a change of 20%, against a bar of 13% and 44% for predicting no change", "least_change_taken_as_resolved": "22%"}, "refractive index": {"bar": "missed, with an error in a change of 11%, against a bar of 3.5% and 22% for predicting no change", "least_change_taken_as_resolved": "13%"}, "mean bond length": {"bar": "missed, with an error in a change of 2.7% among films, against a bar of 2% and 22% for predicting no change", "least_change_taken_as_resolved": "4%"}, "mean coordination number": {"bar": "missed, with an error in a change of 13% (15% among films), against a bar of 10% and 69% for predicting no change", "least_change_taken_as_resolved": "17%"}}, "failed": {"Tauc gap, between like materials": "an error in a change of 29%, against a bar of 9% and 24% for predicting no change"}}, "atoms_in_the_cell": {"Ge": 5, "S": 24, "Sb": 32, "Te": 42}, "density_g_per_cm3": 5.229, "youngs_modulus_gpa": 19.516, "mean_coordination": 2.621, "mean_bond_length_angstrom": 2.712, "formation_energy_ev_per_atom": -0.073, "bulk_modulus_gpa": 17.859, "shear_modulus_gpa": 7.404, "failures": [], "structure_from_the_learned_potential": {"cubic_cell_side_angstrom": 14.798, "positions_angstrom": {"Ge": [[1.95, 8.571, 12.205], [3.944, 3.645, 10.905], [13.658, 6.026, 6.202], [8.406, 8.729, 0.493], [3.253, 1.351, 5.326]], "S": [[1.759, 3.322, 10.969], [1.623, 8.564, 10.001], [8.871, 6.544, 0.876], [7.648, 7.549, 11.827], [4.384, 8.703, 4.836], [10.02, 4.82, 7.684], [8.638, 9.926, 9.663], [9.193, 3.447, 13.938], [11.987, 7.612, 0.102], [3.349, 13.568, 11.599], [4.607, 3.84, 13.032], [4.326, 5.661, 10.083], [3.998, 9.548, 12.318], [4.801, 8.877, 8.518], [7.818, 4.486, 10.591], [11.241, 3.216, 11.038], [6.714, 0.847, 3.417], [14.011, 7.692, 3.277], [5.003, 0.274, 6.239], [11.679, 1.58, 5.441], [0.976, 0.81, 9.037], [6.285, 3.779, 1.277], [2.228, 6.517, 13.008], [6.415, 9.14, 14.476]], "Sb": [[7.515, 10.021, 12.035], [13.313, 2.909, 14.407], [8.936, 2.479, 11.435], [0.047, 13.411, 8.508], [9.223, 1.169, 4.882], [12.473, 14.185, 6.064], [7.806, 3.839, 8.092], [0.074, 2.273, 7.187], [10.661, 11.794, 9.324], [10.335, 11.944, 0.664], [3.935, 14.149, 8.276], [1.528, 8.407, 4.035], [4.63, 6.321, 12.499], [7.854, 1.828, 1.311], [1.591, 12.126, 2.641], [3.289, 10.431, 9.687], [8.838, 7.412, 9.696], [7.324, 13.243, 3.083], [7.374, 5.061, 14.294], [3.094, 11.839, 13.52], [14.338, 6.91, 0.298], [5.711, 14.253, 11.704], [13.887, 13.59, 14.198], [5.036, 9.834, 2.696], [8.091, 7.118, 3.842], [11.249, 6.125, 13.024], [14.48, 9.658, 7.577], [1.992, 1.609, 12.742], [11.326, 2.909, 8.54], [12.144, 9.121, 4.073], [1.027, 1.63, 2.552], [5.207, 10.341, 6.572]], "Te": [[9.91, 14.305, 2.574], [2.584, 11.594, 7.034], [14.787, 3.968, 3.946], [12.867, 0.593, 1.344], [5.31, 1.721, 9.803], [11.556, 7.462, 10.51], [4.766, 7.048, 1.498], [12.06, 8.23, 6.935], [9.469, 3.395, 3.168], [4.128, 12.542, 3.733], [9.21, 13.112, 11.412], [8.935, 1.153, 8.517], [1.28, 3.384, 0.105], [3.751, 2.177, 2.953], [10.844, 14.132, 13.431], [12.946, 4.662, 1.986], [1.116, 14.679, 5.088], [12.159, 14.372, 8.945], [7.819, 8.392, 6.409], [1.84, 14.013, 0.465], [8.875, 9.988, 2.711], [7.277, 4.474, 4.908], [1.262, 7.338, 6.695], [12.808, 10.465, 10.78], [2.588, 9.813, 1.199], [12.872, 11.238, 1.418], [6.191, 6.287, 7.122], [13.946, 5.492, 12.595], [7.978, 12.776, 5.849], [5.337, 0.497, 14.528], [10.62, 11.993, 5.625], [2.552, 3.465, 6.724], [0.207, 12.275, 11.09], [10.761, 6.49, 4.193], [2.649, 5.981, 2.955], [6.164, 12.677, 9.096], [14.161, 11.103, 5.189], [13.941, 4.676, 8.597], [5.74, 12.536, 14.49], [14.121, 0.949, 12.189], [0.054, 9.604, 13.577], [10.009, 9.738, 13.422]]}}, "structure_relaxed_by_dft": {"cubic_cell_side_angstrom": 14.886, "positions_angstrom": {"Ge": [[2.085, 8.592, 12.211], [4.087, 3.843, 11.077], [13.424, 5.993, 6.081], [8.409, 9.027, 0.628], [3.048, 1.259, 5.236]], "S": [[1.857, 3.545, 11.049], [1.613, 8.618, 10.015], [8.954, 6.869, 1.011], [7.762, 7.682, 12.088], [4.331, 8.485, 4.832], [10.064, 4.521, 8.053], [8.479, 9.954, 9.703], [9.356, 3.803, 14.316], [12.241, 7.882, 0.051], [3.664, 14.076, 11.66], [4.622, 3.863, 13.231], [4.57, 5.857, 10.286], [4.27, 9.209, 12.102], [4.95, 8.789, 8.496], [7.842, 4.289, 11.028], [11.357, 3.428, 11.452], [6.782, 1.053, 3.272], [14.095, 7.902, 3.1], [4.821, 0.242, 6.195], [11.26, 1.432, 6.252], [0.809, 0.926, 8.943], [6.716, 4.057, 1.68], [2.295, 6.553, 13.065], [6.43, 9.444, 14.714]], "Sb": [[7.647, 10.227, 12.12], [13.355, 3.014, 14.224], [9.173, 2.433, 11.97], [0.128, 13.492, 8.513], [8.967, 1.538, 5.054], [11.857, 13.99, 5.836], [7.853, 3.518, 8.639], [14.798, 2.248, 7.013], [10.988, 11.54, 9.457], [10.305, 12.112, 0.924], [3.776, 13.972, 8.133], [1.564, 8.477, 3.947], [4.74, 6.601, 12.693], [8.161, 2.059, 1.244], [1.97, 12.111, 2.377], [3.425, 10.317, 9.688], [8.754, 7.501, 9.861], [7.373, 13.53, 2.988], [7.478, 5.365, 14.563], [3.697, 12.307, 13.395], [14.553, 7.018, 0.25], [6.057, 14.784, 11.361], [14.0, 13.744, 13.832], [5.243, 9.526, 2.686], [7.431, 6.246, 3.607], [11.386, 6.384, 13.128], [14.338, 9.447, 7.572], [2.151, 1.878, 12.829], [11.455, 2.749, 8.998], [12.45, 9.585, 3.811], [0.836, 1.615, 2.508], [5.329, 10.098, 6.449]], "Te": [[10.224, 14.493, 3.29], [2.76, 11.45, 6.919], [14.649, 3.953, 3.874], [12.827, 0.61, 0.928], [5.009, 1.906, 9.568], [11.545, 7.641, 10.555], [4.689, 6.84, 1.408], [11.893, 8.247, 6.86], [10.321, 3.206, 3.177], [4.472, 12.425, 3.615], [9.404, 12.924, 11.384], [9.004, 0.969, 9.282], [1.18, 3.484, 0.131], [3.624, 1.921, 2.794], [11.041, 14.263, 13.457], [13.024, 4.887, 1.78], [0.941, 14.649, 5.006], [12.307, 14.072, 8.943], [7.909, 8.012, 6.054], [2.1, 13.972, 0.201], [8.997, 10.228, 2.855], [6.276, 4.177, 5.249], [1.021, 7.202, 6.529], [13.204, 10.383, 10.934], [2.886, 9.737, 1.042], [12.958, 11.668, 1.736], [6.334, 6.068, 7.289], [14.049, 5.696, 12.565], [7.443, 13.207, 5.873], [5.787, 1.013, 14.303], [9.816, 11.907, 6.276], [2.386, 3.463, 6.508], [0.477, 12.321, 11.134], [10.078, 5.651, 4.467], [2.491, 5.954, 2.907], [6.138, 12.82, 9.089], [14.245, 11.179, 5.302], [13.878, 4.652, 8.471], [6.23, 13.146, 14.526], [14.383, 1.085, 12.075], [0.424, 9.87, 13.698], [10.08, 10.02, 13.703]]}}, "run_times": ["melt and quench on a learned NEP in LAMMPS, and an anneal on PET-MAD-S 1.6, 6 runs (97 to 103 atoms): 1,047 to 1,286 s each on 4 vCPUs (AMD EPYC).", "r²SCAN+rVV10 relaxation in VASP, 6 runs (97 to 103 atoms): 857 to 3,002 s each on 16 vCPUs (AMD EPYC, Intel Xeon).", "r²SCAN response to a field in VASP, 3 runs (97 to 103 atoms): 3,262 to 5,813 s each on 16 vCPUs (AMD EPYC, Intel Xeon).", "r²SCAN+rVV10 force constants in VASP, 3 runs (97 to 103 atoms): 706 to 982 s each on 16 vCPUs (AMD EPYC).", "r²SCAN+rVV10 elastic constants in VASP, 6 runs (97 to 103 atoms): 1,009 to 2,433 s each on 16 vCPUs (AMD EPYC, Intel Xeon).", "HSE06 levels in VASP, 4 runs (97 to 103 atoms): 150 to 247 s each on 16 vCPUs (AMD EPYC, Intel Xeon).", "r²SCAN optical spectrum in VASP, 4 runs (97 to 103 atoms): 790 to 1,033 s each on 16 vCPUs (AMD EPYC).", "r²SCAN response to a field in VASP, with no result: 9,114 s on 16 vCPUs (AMD EPYC)."]}